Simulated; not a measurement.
{"formula": "PtSi", "space_group": "Pnma", "property": "relaxed structure and formation energy", "method": {"name": "r²SCAN", "program": "our DFT code", "known_error": "On alloys and other crystals with few anions or none in our tests, it missed measured formation enthalpies by 0.05 eV per atom and volumes by 1.5% on average."}, "notes": ["A learned potential took the relaxation's first steps, and DFT finished it. No distortion of lower symmetry was looked for, except any that an order of spins or orbitals brings, so the crystal may be unstable against one.", "The values with spin–orbit coupling rest on a further run, with no atom moved. All the others leave it out. In our tests on six compounds, our DFT code and VASP differed by 0.01 eV per atom on average in the coupling's effect on the formation energy.", "The hull is built from a list of measured and predicted phases of these elements, in the same method. Most of those were relaxed by a learned potential and then loosely by DFT, which in a few left the potential's cell as it was.", "In our tests the cohesive energies of 22 transition metals missed by 0.4 eV per atom on average, and a compound carries its elements' errors in proportion.", "The states at the Fermi level are averaged over about 0.1 eV.", "The formation energy is relative to fcc Pt and diamond Si."], "values": {"formation_energy_eV_per_atom": -0.69, "energy_above_hull_meV_per_atom": 0, "cohesive_energy_eV_per_atom": 5.86, "band_gap_eV": 0.0, "states_at_fermi_level_per_eV_per_atom": 0.22, "unenhanced_sommerfeld_coefficient_mJ_per_K2_per_mol_of_atoms": 0.53, "density_g_per_cm3": 12.29, "volume_Å3_per_atom": 15.08, "magnetic_order": "none", "formation_energy_with_spin_orbit_eV_per_atom": -0.665, "band_gap_with_spin_orbit_eV": 0.0, "states_at_fermi_level_with_spin_orbit_per_eV_per_atom": 0.23, "dimensions_of_bonding": 3, "is_polar": false, "nearest_neighbours_Å": {"Pt–Si": 2.42}, "neighbours": {"Pt": "6 Si at 2.42 to 2.66 Å and 4 Pt (2 at 2.89 and 2 at 2.93 Å)", "Si": "6 Pt at 2.42 to 2.66 Å and 2 Si at 2.87 Å"}, "lowest_mixture_of_other_formulas": [{"formula": "Pt6Si5", "space_group": "P2_1/m", "share_of_atoms": 0.688, "formation_energy_eV_per_atom": -0.713, "structure_is_from": "the Materials Project"}, {"formula": "Pt2Si3", "space_group": "Pnma", "share_of_atoms": 0.312, "formation_energy_eV_per_atom": -0.538, "structure_is_by_analogy": true}], "energy_above_that_mixture_meV_per_atom": -32}, "measured": ["Measured at an unlisted temperature: a = 5.577 Å, b = 3.587 Å and c = 5.916 Å (Graeber et al., Acta Crystallographica B 29, 1991, 1973; COD 2106969). The relaxed volume is 1.9% larger. In the measured cell, the relaxed fractional coordinates put every atom within 0.02 Å of its measured place.", "The measured enthalpy of formation is −0.62 eV per atom, at 298 K, taken here to be of the form with space group Pnma (quoted by Beckstein et al., arXiv:cond-mat/0008200, 2000).", "The measured melting point is 1502 K (quoted by Wikipedia).", "The measured linear thermal expansion is 12.9 × 10⁻⁶/K, along c, from room temperature to about 950 K, by x-ray diffraction, on a powder (Geenen et al., 2016). Expansion usually quickens as a crystal warms, so a value that takes in higher temperatures tends to lie above the one at 300 K. In this crystal's measurements the axes have been renamed where needed, so that a, b and c should be those of about 5.58, 3.59 and 5.92 Å. The papers and the calculated cell may name them otherwise.", "The measured resistivity is 31 μΩ cm, at an unstated temperature, by four-point probe, on a film (Cleary et al., Journal of the Optical Society of America B, 2010).", "The measured superconducting critical temperature is 1.01 K, by electrical resistance, on a 100 nm film (Prest et al., arXiv:1405.4119, 2014).", "A measured enthalpy of formation is usually for about 298 K, and from the elements in their standard states. It includes zero-point motion and the heat that the compound and its elements take up from 0 K, which a calculated formation energy leaves out.", "Measured: band gap 0 eV (B31, a metal, no gap).", "Measured: density 12.394 g/cm³ (MnP type, X-ray density).", "Measured: formation enthalpy -120 kJ/mol (298.15 K).", "Measured: volume 14.79 Å³/atom (diffraction).", "Measured: volume 14.95 Å³/atom (diffraction)."], "structure": {"cell": {"a": 5.614, "b": 3.609, "c": 5.955}, "sites": [["Pt", "4c", 0.0065, 0.25, 0.194], ["Si", "4c", 0.3219, 0.25, 0.9176]], "relaxed_in": "r²SCAN", "before_relaxation": {"source": "a measured one from the Crystallography Open Database", "space_group": "Pnma", "cell": {"a": 5.577, "b": 3.587, "c": 5.916}, "sites": [["Pt", "4c", 0.0044, 0.25, 0.1922], ["Si", "4c", 0.323, 0.25, 0.917]]}}, "notes_on_the_results": {"notes": ["Learned potentials relaxed some other structures of this formula and put them higher, and DFT didn't calculate them. The nearest is in space group P6_3/mmc, and is estimated to lie about 80 meV per atom higher.", "The relaxed crystal is itself among the listed phases, one from the Materials Project, and the Materials Project or the COD lists a sample in its space group.", "No lower state came from starting with parallel spins.", "Its electrons could fill whole bands, but these overlap the next by at least 1.67 eV."]}, "run_times": {"relaxation_and_ground_state": ["Our DFT code, r²SCAN single point, 5 runs (8 atoms): from 5 s (280 k-points, light settings) to 35 s (280 k-points, spin-polarised, light settings) on 4 vCPUs (AMD EPYC), summing to 83 s.", "Our DFT code, r²SCAN relaxation (8 atoms, 320 k-points, 8 steps): 14 s on 16 vCPUs (AMD EPYC).", "Our DFT code, r²SCAN single point with band energies (8 atoms, 400 k-points, bands at 307 k-points): 6 s on 16 vCPUs (AMD EPYC).", "Our DFT code, r²SCAN single point with density of states (8 atoms, 180 k-points, 1,440-point k-mesh for the density of states): 5 s on 16 vCPUs (AMD EPYC).", "Our DFT code, r²SCAN+SOC single point with density of states (8 atoms, 180 k-points, 1,440-point k-mesh for the density of states): 50 s on 16 vCPUs (AMD EPYC).", "Together these used 26 vCPU-minutes."]}}